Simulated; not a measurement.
{"formula": "YbIn2Se4", "space_group": "Cccm", "property": "dielectric response", "method": {"name": "r²SCAN perturbation theory for the field, and r²SCAN+rVV10 finite displacements for the vibrations, at 0 K", "program": "dft", "known_error": "In our tests against measurements, in r²SCAN, electronic permittivities were typically 5% off (81 crystals)."}, "notes": ["The remaining notes are on the crystal's structure and ground state.", "r²SCAN binds trivalent Yb too weakly, by about 0.6 eV for each Yb atom beyond its usual error, and divalent YbCl₂ by 0.4, in our tests against measurement.", "r²SCAN puts ytterbium's filled 4f states too high, so the real gap may be much wider than r²SCAN's."], "caution": "Some of these results are doubtful; see the notes after them.", "structure": {"cell": {"a": 6.792, "b": 10.431, "c": 10.553}, "sites": [["Yb", "4a", 0, 0, 0.25], ["In", "8l", 0.0049, 0.2808, 0], ["Se", "8k", 0.25, 0.25, 0.1889], ["Se", "8l", 0.2114, 0.936, 0]], "relaxed_in": "r²SCAN+rVV10", "starting_structure": "a calculated one from the Materials Project"}, "values": {"static_permittivity": null, "electronic_permittivity": null, "ionic_permittivity": null, "refractive_index": null, "principal_refractive_indices": null, "birefringence": null, "reflectance_below_the_gap": null, "electronic_polarisability_Å3_per_formula_unit": null, "static_permittivity_tensor": null, "electronic_permittivity_tensor": null, "born_charges_e": null, "infrared_active_frequencies_cm-1": null, "permittivity_that_each_adds": null, "other_optical_frequencies_cm-1": null, "highest_polar_longitudinal_frequency_cm-1": null}, "ground_state": {"method": "r²SCAN+rVV10", "program": "dft", "energy_above_hull_meV_per_atom": 40, "magnetic_order": "none"}, "notes_on_the_results": {"notes": ["The numbers that follow are only as calculated, and are too unsure to count as results. In r²SCAN+rVV10 the gap is only 0.06 eV, under our limit of 0.1 eV, below which the response to a field may not be converged.", "Electronic permittivity ε∞, with the ions held: 39.28 along a, 15.41 along b and 15.91 along c, with a mean of 23.53. Well below the gap and above the vibrations, the mean gives a refractive index of 4.851, and the birefringence is 2.342. The least direct gap is only 0.06 eV in r²SCAN+rVV10, whose gaps are usually too narrow, so the electronic permittivity and the figures that grow with it may be too large. In our tests r²SCAN's ε∞ was 7% above measurement in GaAs, but 29% in Cu₂O, whose band edge has d states.", "Born charges in e, as means over directions: Yb +2.32 (principal values +1.79, +2.53 and +2.65), In +3.04 (principal values +2.50, +2.88 and +3.73), Se1 −2.10 (principal values −2.35, −2.18 and −1.77), Se2 −2.10 (principal values −2.70, −2.01 and −1.59).", "Static permittivity, with the ions free and the cell held: 45.5 along a, 25.0 along b and 19.8 along c, with a mean of 30.1. Of the 6.55 that the ions add to the mean permittivity, 1.91 comes from the vibration at 97 cm⁻¹ (kinetic energy 72% Se and 26% In), 0.93 from that at 156 cm⁻¹ (67% Se and 33% In) and 0.82 from that at 122 cm⁻¹ (74% Se and 18% Yb). The lowest vibration that adds 0.1 or more is at 37 cm⁻¹ (46% Se and 45% In), and adds 0.25. The polar vibrations' mean frequency, weighted by what each adds and taken over inverse squares, is 90 cm⁻¹.", "Optical vibrations at Γ, without the longitudinal shift, run from 37 to 253 cm⁻¹, and number 39. The lowest optical vibration's kinetic energy is 46% Se and 45% In, and the highest one's 59% Se and 41% In. With the field that a long polar wave brings, the polar vibrations reach 222 cm⁻¹ at most, so the highest frequency is still the 253 of one that isn't polar.", "Spin–orbit coupling closes the gap in r²SCAN+rVV10, so these values, which leave it out, may be far off.", "The remaining notes are on the crystal's structure and ground state.", "Spin–orbit coupling takes the ground state's density of states at the Fermi level from 0.00 to 5.67 per eV per atom."]}, "run_times": {"this_property": ["r²SCAN+rVV10 finite-difference Γ-point phonons with their ground state (14 atoms, 108 k-points): 23 min on 16 vCPUs (Intel Xeon).", "r²SCAN DFPT permittivity and Born charges with their ground state (14 atoms, 108 k-points, 600-point k-mesh for the field's response in a reduced basis): 80 min on 16 vCPUs (Intel Xeon).", "r²SCAN DFPT permittivity and Born charges with their ground state (14 atoms, 384 k-points, 2,560-point k-mesh for the field's response in a reduced basis): 72 min on 32 vCPUs (Intel Xeon).", "Together these used 66 vCPU-hours."]}}